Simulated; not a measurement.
{"property": "migration barrier of a dopant or an impurity", "host": "Ir", "host_structure": "fcc", "guest": "Ga", "defect": "Ga on a site of Ir, paired with a vacancy of Ir", "definition": "The highest point of the lowest path that was found on which the guest can travel without end in at least one direction, counted from the defect's lowest form (a form is a relaxed local minimum). As for diffusion in equilibrium, the path needn't pass through that form, though a guest that starts there has to get out of it first. Only paths on which the vacancy stays within 3.9 Å of the guest's site count, so the path has any way that the vacancy needs round the guest as well as their exchange. It leaves out the energy to form the vacancy.", "method": "Plane-wave PAW DFT in our DFT code, on the host's r²SCAN lattice, with the supercell fixed and all atoms free. Forms were relaxed from many starts and joined by climbing-image elastic bands, in r²SCAN at 420 eV, in 108 sites with 2×2×2 k-points. In all it took 7 relaxations and 8 bands in r²SCAN. r²SCAN's barrier is from single points on the deciding structures, at 520 eV with 4×4×4 k-points. It has no spin polarisation. There is no zero-point, thermal, spin–orbit or added dispersion term.", "known_errors": "r²SCAN missed 10 measured activation energies of solutes in Cu and Al by 0.23 eV on average (at worst 0.56 too low). No other host was checked. The search can miss a lower form or path. A second one, with other random starts and twice the effort, moved 3 of 97 barriers by over 0.1 eV. VASP, on the same structures, came within 0.02 eV of 18 r²SCAN barriers of closed-shell defects in hosts with a gap, on average, and 0.11 at worst.", "migration_barrier_eV": {"r2SCAN": 2.41}, "r2SCAN_barrier_is_for_travel": "in all three dimensions", "highest_hop_in_which_the_guest_moves": {"top_over_the_lowest_form_eV": {"r2SCAN": 0.35}, "top_over_its_own_lower_end_in_r2SCAN_as_relaxed_eV": 0.41}, "diffusion_by_thermal_vacancies": {"about": "The activation energy is the formation energy, less the binding (positive if they attract), plus the migration barrier, all in r²SCAN.", "r2SCAN_vacancy_formation_eV": 1.58, "r2SCAN_binding_of_the_lowest_pair_eV": 0.11, "r2SCAN_activation_energy_eV": 3.88}, "directions": {"about": "These are r²SCAN's as relaxed, and those by extent count from form A. Directions and planes are in the conventional cell, and stand for their equivalents, which together may span more dimensions than one path does. All but the lowest had a lighter search, and so are upper bounds.", "r2SCAN_barriers_by_extent_of_travel_eV": {"in all three dimensions": 2.51}}, "path": {"about": "Structures and energies here are r²SCAN's as relaxed, before the final single points, and energies count from form A. A letter stands for all of a form's copies by symmetry, and a hop may be taken either way. Up to five of the lowest forms are listed, with those on the path. Other atoms than those named may lie well off their sites.", "forms": {"A": {"r2SCAN_energy_eV": 0.0, "is": "Ga on a site of Ir, with a site of Ir empty 2.7 Å from its own. Nearest to the guest are 11 Ir at 2.64 to 2.88 Å."}, "B": {"r2SCAN_energy_eV": 0.31, "is": "Ga on a site of Ir, with a site of Ir empty 3.8 Å from its own. Nearest to the guest are 12 Ir at 2.71 to 2.74 Å."}}, "hops": [{"hop": 1, "between": ["A", "A"], "largest_moves": "Ir by 2.7 Å", "r2SCAN_energies_along_it_eV": [0.0, 0.44, 1.88, 2.51, 2.09, 1.16, 0.44, 0.0], "is_the_highest": true}, {"hop": 2, "between": ["A", "A"], "largest_moves": "Ga by 2.4 Å", "r2SCAN_energies_along_it_eV": [0.0, 0.12, 0.34, 0.41, 0.33, 0.14, 0.0]}], "a_sequence_of_hops_that_repeats": [1, 2], "at_the_highest_saddle": "Nearest to the guest are 11 Ir at 2.43 to 2.88 Å."}, "r2SCAN_as_relaxed_by_sites_in_the_supercell_eV": {"108": 2.51}, "structures": {"about": "The cells are the host's r²SCAN ones. The atoms are those within 4.5 Å of the guest, in Å from it, as r²SCAN relaxed them. The saddle needn't lie beside the lowest form.", "space_group": "Fm-3m (225)", "conventional_cell_ang": [[3.844, 0.0, 0.0], [0.0, 3.844, 0.0], [0.0, 0.0, 3.844]], "supercell_ang": [[0.0, 0.0, 11.533], [11.533, 0.0, 0.0], [0.0, 11.533, 0.0]], "lowest_form": ["Ga 0.00 0.00 0.00", "Ir 1.80 -0.11 1.93", "Ir 1.80 -0.11 -1.93", "Ir -0.11 1.80 -1.93", "Ir -0.11 1.80 1.93", "Ir 1.80 -2.03 0.00", "Ir -2.03 1.80 0.00", "Ir -0.13 -2.05 1.92", "Ir -0.13 -2.05 -1.92", "Ir -2.05 -0.13 -1.92", "Ir -2.05 -0.13 1.92", "Ir -2.04 -2.04 0.00", "Ir 3.68 -0.10 0.00", "Ir -0.10 3.69 0.00", "Ir -0.13 -0.13 3.83", "Ir -0.13 -0.13 -3.83", "Ir -0.13 -3.96 0.00", "Ir -3.96 -0.13 0.00"], "highest_saddle": ["Ga 0.00 0.00 0.00", "Ir 2.02 0.95 0.95", "Ir -1.75 0.07 -1.88", "Ir -1.74 -1.88 0.07", "Ir 0.20 -1.86 -1.86", "Ir -1.73 2.02 0.07", "Ir -1.73 0.07 2.02", "Ir 0.22 2.02 -1.84", "Ir 0.22 -1.85 2.02", "Ir 2.14 0.12 -1.76", "Ir 2.14 -1.76 0.12", "Ir 0.09 2.04 2.04", "Ir -3.64 0.07 0.07", "Ir 0.22 0.07 -3.75", "Ir 0.22 -3.75 0.07", "Ir 0.21 3.91 0.06", "Ir 0.21 0.06 3.91", "Ir 4.16 0.03 0.03", "Ir -3.64 -1.86 -1.86"]}, "warnings_in_any_run_including_those_set_aside": {"cutoff_below_recommended": "The cutoff of 420 eV is below the recommended 500 eV."}, "run_times": ["a stretch of the search, which is many r²SCAN relaxations and elastic bands, in our DFT code, 2 runs (107 atoms): 1,574 to 6,207 s each on 16 vCPUs (AMD EPYC).", "r²SCAN single point, at the higher cutoff and on the finer mesh, in our DFT code, 3 runs (107 atoms): 361 to 450 s each on 16 vCPUs (AMD EPYC).", "r²SCAN relaxation and single point of a cell without the pair, in our DFT code, 3 runs (107 to 108 atoms): 434 to 623 s each on 16 vCPUs (AMD EPYC)."]}